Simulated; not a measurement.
{"formula": "La2MoO6", "space_group": "I4_1/acd", "property": "vacancy", "of": {"defect": "Mo vacancy", "charge": 0}, "method": {"name": "r²SCAN supercell, relaxed in a fixed cell", "program": "dft", "known_error": "In 25 pure metals the vacancy's energy was 0.3 eV from the measured one on average and up to 1.1 eV off, and five vacancies other than O's in compounds with a gap were 0.2 to 1.1 eV too low; no alloy or metallic compound was checked, and of magnetic compounds only two oxides, whose O vacancies were 0.3 and 0.9 eV too high."}, "notes": ["It is in a supercell of 144 atoms that repeats every 11.6 Å.", "In the compound the chemical potential of Mo is at most its element's, and wherever it is lower, the vacancy costs less by as much.", "Only the neutral defect was calculated, though in a crystal with a gap a charged one may cost less.", "The remaining notes are on the crystal's structure and ground state.", "In a wide-gap oxide of Ti, V, Nb, Ta, Mo or W, the gap in r²SCAN is typically 0 to 15% below the measured edge of absorption, by our tests."], "structure": {"origin_choice": 2, "cell": {"a": 5.8, "c": 32.116}, "sites": [["La", "16d", 0, 0.25, 0.0385], ["Mo", "8a", 0, 0.25, 0.375], ["O", "16e", 0.2439, 0, 0.25], ["O", "32g", 0.1667, 0.0816, 0.8398]], "relaxed_in": "r²SCAN", "starting_structure": "a calculated one from the Materials Project"}, "values": {"formation_energy_with_its_atom_put_in_its_element_eV": 10.99, "the_same_with_no_atom_moved_eV": 17.41, "element_as": "bcc Mo (space group Im-3m)", "change_of_net_moment_muB": 2.0}, "ground_state": {"method": "r²SCAN", "program": "dft", "energy_above_hull_meV_per_atom": 0, "magnetic_order": "none"}, "notes_on_the_results": {"notes": ["Relaxing moves the nearest atoms: 4 O by under 0.01 Å. That counts only the distance from the site, and the whole move is up to 0.89 Å. The distances that shorten by 0.4 Å or more, to under 3.6 Å, are 2 O–O from 2.75 to 1.32 Å, 8 La–O from 4.32 to 3.57 Å and 8 O–O from 3.78 to 3.18 Å.", "The crystal's gap in r²SCAN is 3.05 eV, and the vacancy leaves 2.0 electrons in it, about 0.3 eV above the valence band, and 2.0 electrons in it, about 0.8 eV above the valence band, and 2.0 electrons in it, about 1.2 eV above the valence band, and 2.0 empty states in it, about 2.6 eV above the valence band.", "A learned potential (PET-OMat) gave DFT its first guess. It also pushed the atoms around this vacancy to look for other minima, and the lowest that it reached in that way led DFT to the form that counts. Such a search can miss a still lower one. From the undistorted crystal, DFT reached the same energy. Four further starting structures for DFT had a new bond or two between the vacancy's anions. Those gave no clearly lower form. Also relaxed: the same site from a starting structure with bonded anions, 0.89 eV higher (its largest move is O's 0.96 Å, its shortest new contact is O–O at 1.35 Å and its highest filled level lies about 1.5 eV above the valence band); the same site from a starting structure with bonded anions, 1.37 eV higher (its largest move is O's 2.01 Å, its shortest new contact is O–O at 1.35 Å and its highest filled level lies about 2.1 eV above the valence band)."]}, "run_times": {"this_property": ["Choice of a supercell: 1 s on 16 vCPUs (AMD EPYC).", "The learned potential PET-OMat, relaxations of a supercell with a vacancy (143 atoms, 1 defect position): 2.4 min on 16 vCPUs (AMD EPYC).", "r²SCAN relaxation in a fixed cell, 11 runs (4 k-points): from 74 s (144 atoms, 6 steps) to 4.2 min (143 atoms, 16 steps) on 16 vCPUs, summing to 30 min.", "r²SCAN single point, 22 runs (143 atoms, spin-polarised): from 73 s (4 k-points) to 4.8 min (12 k-points) on 16 vCPUs, summing to 40 min.", "r²SCAN single point, 2 runs (36 atoms): 18 s (16 k-points) and 44 s (48 k-points) on 4 vCPUs (AMD EPYC).", "Together these used 19 vCPU-hours.", "Its runs, timed or not, include those on the perfect crystal, but not any shared ones behind its element's energy."]}}